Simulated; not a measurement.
{"formula": "Cd7ZnTe8", "space_group": "F-43m", "property": "core-level binding energy in X-ray photoemission", "of": {"line": "Zn 2p3/2"}, "method": {"name": "HSE06 without the valence electrons' spin–orbit coupling, with a core electron taken out of one atom in a supercell of 64 atoms, and the valence electrons relaxed (ΔSCF)", "program": "dft", "known_error": "In our tests without moments, this calculation in HSE06 put 15 measured lines of elements past Ti too low by 0.4 to 2.8 eV, so only differences between one element's crystals should be set against measurements."}, "notes": ["The hole leaves the supercell charged. The DFT code adds 0.21 eV for its periodic images, with the electrons' permittivity of 7.6 that it gives in r²SCAN.", "Counted from the valence band's top, an energy tells as much of that top as of the atom's charge, and a spectrum that is counted from the Fermi level would lie higher.", "If the valence band's top is mainly of the p states of Te, spin–orbit coupling would raise it, and the energy with it, by tenths of an eV.", "The energies are the calculation's own, with no measured line to set their scale. In the supercell, the DFT code's search for a lower state of the electrons was off. Satellites, vibrations and surfaces are left out.", "The remaining notes are on the crystal's structure and ground state.", "Without spin–orbit coupling, a narrow gap in r²SCAN+rVV10 of a compound of Sb, Te, Hg or Tl can be too wide as well as too narrow.", "With spin–orbit coupling a gap in r²SCAN+rVV10 is usually too narrow, so it needn't be nearer the real one than the gap without."], "caution": "The crystal's structure or ground state is in some doubt; see the notes after the results.", "structure": {"cell": {"a": 12.924}, "sites": [["Cd", "4a", 0, 0, 0], ["Cd", "24g", 0.0015, 0.25, 0.25], ["Zn", "4b", 0.5, 0.5, 0.5], ["Te", "16e", 0.3804, 0.3804, 0.3804], ["Te", "16e", 0.8749, 0.8749, 0.8749]], "relaxed_in": "r²SCAN+rVV10", "starting_structure": "an ordered model of a disordered alloy, made by putting other elements into a structure from the Materials Project or the Crystallography Open Database and relaxing it with the learned potential PET-OMat"}, "values": {"binding_energy_from_the_valence_band_top_eV": 1018.67, "counted_from": "the valence band's top"}, "ground_state": {"method": "r²SCAN+rVV10", "program": "dft", "energy_above_hull_meV_per_atom": 7, "magnetic_order": "none"}, "notes_on_the_results": {"notes": ["The same calculation in plain r²SCAN gives 1024.18 eV. Part of that difference is the core's own, and alike in all of the element's crystals.", "The remaining notes are on the crystal's structure and ground state.", "The ground state's band edges weren't searched for again with spin–orbit coupling, so its gap with that may be too wide."]}, "run_times": {"this_property": ["HSE06 single point (16 atoms, 16 k-points): 32 s on 16 vCPUs (AMD EPYC).", "r²SCAN DFPT permittivity and Born charges with their ground state (16 atoms, 4×4×4 k-mesh, 6×6×6 k-mesh for the density and further k-points of its own for the field's response): 65 s on 16 vCPUs (AMD EPYC).", "pydefect, image-charge correction: 2 s on 4 vCPUs (AMD EPYC).", "HSE06 ΔSCF core-level binding energy from a ground state and a spin-polarised core-hole run (64 atoms, 4 k-points): 29 min on 32 vCPUs (AMD EPYC).", "r²SCAN+rVV10 single point (16 atoms, 16 k-points): 11 s on 4 vCPUs (AMD EPYC).", "r²SCAN single point (16 atoms, 16 k-points): 7 s on 4 vCPUs (AMD EPYC).", "r²SCAN ΔSCF core-level binding energy from a ground state and a spin-polarised core-hole run (64 atoms, 4 k-points): 2.1 min on 16 vCPUs (AMD EPYC).", "Together these used 17 vCPU-hours."]}}